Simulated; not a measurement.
{"formula": "C32H28N6NiO4", "space_group": "P-1", "property": "refractive index and optical absorption", "method": {"name": "r²SCAN+rVV10 by independent particles, moved to HSE06's gap, without excitons, local fields, phonons or spin–orbit coupling", "program": "dft", "known_error": "We have no test on magnets, and in our tests on 54 other crystals with direct gaps over 1.2 eV, it missed the refractive index measured below the gap by 3% on average."}, "notes": ["In a magnet one shift for all transitions is crude, and those within an ion's own shell, which colour many such crystals, are missing.", "The nitrite ion also absorbs light near 3.5 eV, by an excitation within the ion, which a band gap leaves out (in water at 354 nm: Holliman et al., 2017, Sci. Rep. 7, 11105).", "The onsets share the error of HSE06's gap. In our tests on 44 magnetic insulators of 3d metals, HSE06 missed the measured gap, mostly an edge of absorption, by 0.7 eV on average, and was usually too wide.", "Coordinates of k are in the reciprocal axes of the conventional cell.", "The remaining notes are on the crystal's structure and ground state.", "Without a U, the gap in r²SCAN+rVV10 of a compound with moments on an open d shell can be several times too narrow.", "r²SCAN+rVV10 can choose the wrong magnetic order, or give one to a crystal that really has none."], "caution": "The crystal's structure or ground state is in some doubt; see the notes after the results.", "values": {"refractive_index_at_long_wavelengths": 1.76, "electronic_permittivity": 3.11, "refractive_index_at_589_nm": 1.8, "refractive_index_at_589_nm_by_polarisation": {"at 17° from b": 1.64, "nearly perpendicular to the ab plane": 1.87, "at 21° from a": 1.89}, "birefringence_at_long_wavelengths": 0.226, "birefringence_at_589_nm": 0.249, "abbe_number": 27, "onset_of_direct_absorption_at_1_per_μm_eV": 4.53, "onset_above_band_gap_eV": 0.54, "onset_of_direct_absorption_at_10_per_μm_eV": 4.99, "direct_absorption_at_589_nm_per_μm": 0, "efficiency_of_an_ideal_solar_cell_0.5_μm_thick_by_direct_absorption_percent": 0.0}, "structure": {"cell": {"a": 6.077, "b": 7.167, "c": 15.834, "alpha": 99.79, "beta": 99.19, "gamma": 94.06}, "sites": [["N", "2i", 0.1658, 0.2155, 0.0946], ["N", "2i", 0.1751, 0.7553, 0.0798], ["N", "2i", 0.4535, 0.4308, 0.1463], ["H", "2i", 0.0263, 0.9137, 0.5733], ["H", "2i", 0.0967, 0.6595, 0.3003], ["H", "2i", 0.1575, 0.3789, 0.5277], ["H", "2i", 0.2371, 0.234, 0.3477], ["H", "2i", 0.2003, 0.8389, 0.4507], ["H", "2i", 0.2357, 0.4212, 0.7947], ["H", "2i", 0.2684, 0.8636, 0.8812], ["H", "2i", 0.2636, 0.5634, 0.6768], ["H", "2i", 0.2708, 0.5015, 0.9085], ["H", "2i", 0.3998, 0.2865, 0.0147], ["H", "2i", 0.4134, 0.036, 0.6482], ["H", "2i", 0.4049, 0.302, 0.8657], ["H", "2i", 0.4283, 0.178, 0.4628], ["H", "2i", 0.4669, 0.9928, 0.1981], ["Ni", "1a", 0, 0, 0], ["C", "2i", 0.0018, 0.199, 0.2282], ["C", "2i", 0.0675, 0.183, 0.3154], ["C", "2i", 0.081, 0.9007, 0.6405], ["C", "2i", 0.1614, 0.2816, 0.1815], ["C", "2i", 0.2158, 0.8724, 0.8134], ["C", "2i", 0.2591, 0.6498, 0.3383], ["C", "2i", 0.298, 0.9694, 0.6823], ["C", "2i", 0.3182, 0.7513, 0.4228], ["C", "2i", 0.3204, 0.3687, 0.5653], ["C", "2i", 0.3403, 0.4197, 0.2142], ["C", "2i", 0.3425, 0.3085, 0.0763], ["C", "2i", 0.3532, 0.44, 0.8556], ["C", "2i", 0.3644, 0.9542, 0.7688], ["C", "2i", 0.3793, 0.4719, 0.6497], ["C", "2i", 0.4093, 0.5357, 0.3013], ["C", "2i", 0.4718, 0.2575, 0.5288], ["O", "2i", 0.0105, 0.1841, 0.9115], ["O", "2i", 0.267, 0.8326, 0.0262]], "relaxed_in": "r²SCAN+rVV10", "starting_structure": "a measured one from the Crystallography Open Database"}, "ground_state": {"method": "r²SCAN+rVV10", "program": "dft", "energy_above_hull_meV_per_atom": 264, "magnetic_order": "ferromagnetic", "kind_of_order_is_decided_in_this_method": false}, "notes_on_the_results": {"notes": ["Every transition is moved up by 1.56 eV, which makes the least direct gap 4.02 eV, as in HSE06. The band gap in HSE06 is 3.99 eV, and without phonons nothing is absorbed between the two.", "The transition across r²SCAN+rVV10's least direct gap, at the zone-boundary point k = (0.5, 0, −0.5), is forbidden or nearly so: its Kane energy 2|p|²/m is under 0.01 eV. The first transition at that point whose mean Kane energy is 1 eV or more lies 0.97 eV higher.", "Direct absorption that is under 1 per μm, but can still matter in a thick piece, begins at the least direct gap of 4.02 eV.", "Some polarisation reaches 1 per μm at 4.46 eV, and at 4.57 eV all of them do, a spread of 0.11 eV. The first polarisation lies at 25° from c and the last at 30° from a, 83° apart.", "Up to 11 eV, the mean ε₂, smoothed by 0.1 eV, has peaks of 2.9 at 5.2 eV, 3.0 at 5.8 eV, 5.9 at 7.1 eV and 1.3 at 8.8 eV.", "The remaining notes are on the crystal's structure and ground state.", "The magnetic order is undecided, since the lowest states are too close to rank with confidence."]}, "run_times": {"this_property": ["HSE06 single point with band energies (71 atoms, 12 k-points, bands at 6 k-points, spin-polarised): 2.1 min on 32 vCPUs (Intel Xeon).", "r²SCAN+rVV10 single point with independent-particle optics (71 atoms, 64 k-points, 286 bands, k·p interpolation between the k-points, spin-polarised): 3.3 min on 16 vCPUs (AMD EPYC).", "r²SCAN+rVV10 single point with independent-particle optics (71 atoms, 64 k-points, 1 k-point for the optics, 96 empty bands, spin-polarised): 3.7 min on 16 vCPUs (Intel Xeon).", "Together these used 3.0 vCPU-hours."]}}